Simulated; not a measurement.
{"formula": "RbNbOBr2Cl2", "space_group": "C2", "property": "one free layer's structure and bands, and the energy to peel it off the crystal", "method": {"name": "r²SCAN+rVV10, with HSE06 for the gap that is marked so", "program": "dft", "known_error": "In our tests its exfoliation energies lay within the wide scatter of measurements for three crystals and 35% under the one measurement for a fourth, the gaps of 11 monolayers were on average a fifth narrower than tunnelling spectra give on a substrate (which itself narrows them), and the ionisation energies of three dichalcogenides were within 0.15 eV of the usual values on a substrate, so that with the narrow gaps their affinities came out 0.4 to 0.6 eV too large, while wide-gap BN's ionisation energy was 1.5 eV too small. Those tests were all without HSE06."}, "notes": ["The layer's values leave out spin–orbit coupling.", "The shortest contact between the crystal's layers is Br–Br.", "The layer was relaxed with about 14 Å of vacuum between its images, keeping its symmetry, and wasn't tested for distortions or unstable vibrations. Its cell is converged to about 0.3% by its stress, with any steps made between relaxations in fixed cells.", "The space group and the ground state are the bulk crystal's, as are the sizes of the errors in the later notes, though their warnings about the method hold for the layer too.", "The remaining notes are on the crystal's structure and ground state.", "The gap of a halide in r²SCAN+rVV10 is typically 25 to 35% too narrow, by our tests."], "caution": "Some of these results are doubtful; see the notes after them.", "structure": {"free_layer": {"layer_group_in_its_standard_setting": "p211", "cell": {"a": 4.026, "b": 7.603, "gamma": 90.0}, "columns": ["element", "x", "y", "height_Å"], "atoms": [["Rb", 0.2177, 0.0, 0.0], ["Nb", 0.7823, 0.5, 0.0], ["O", 0.2183, 0.5, 0.0], ["Br", 0.7112, 0.2755, -1.878], ["Br", 0.7112, 0.7245, 1.878], ["Cl", 0.7124, 0.7299, -1.617], ["Cl", 0.7124, 0.2701, 1.617]], "relaxed_in": "r²SCAN+rVV10"}, "bulk_crystal": {"cell": {"a": 12.815, "b": 4.031, "c": 7.579, "beta": 105.22}, "sites": [["Rb", "2a", 0, 0, 0], ["Nb", "2b", 0, 0.4344, 0.5], ["O", "2b", 0, 0.9989, 0.5], ["Br", "4c", 0.148, 0.5068, 0.3356], ["Cl", "4c", 0.1339, 0.504, 0.7871]], "relaxed_in": "r²SCAN+rVV10", "starting_structure": "a calculated one from the Open Quantum Materials Database"}}, "values": {"exfoliation_energy_meV_per_Å2": 11.8, "exfoliation_energy_meV_per_atom": 51, "exfoliation_energy_from_a_better_stacking_meV_per_Å2": 13.3, "layer_band_gap_eV": 2.36, "layer_gap_is_direct": true, "layer_valence_top_at": "Γ", "layer_conduction_bottom_at": "Γ", "layer_band_gap_hse06_eV": 3.14, "layer_ionisation_energy_eV": 7.63, "layer_electron_affinity_eV": 5.27, "layer_magnetic_order": "none", "layer_thickness_between_outermost_nuclei_Å": 3.76, "layer_strain_when_freed_percent": {"least": -0.1, "greatest": 0.3}, "layer_spacing_in_the_crystal_Å": 6.18, "shortest_contact_between_layers_Å": 3.7}, "ground_state": {"method": "r²SCAN+rVV10", "program": "dft", "energy_above_hull_meV_per_atom": 13, "magnetic_order": "none"}, "notes_on_the_results": {"notes": ["By an estimate from runs of rigid layers, the crystal would gain 1.6 meV/Å² by sliding its layers to another stacking.", "Where the edges lie is less sure than the gap, since other valleys may come close.", "In HSE06, by the DFT code, at the same positions and without spin–orbit coupling, the layer's gap is 3.14 eV, direct or nearly so. The crystal's gap in HSE06 is 3.03 eV."]}, "run_times": {"this_property": ["r²SCAN+rVV10 single point, 9 runs (7 atoms): from 10 s (18 k-points, cell with vacuum) to 13 s (90 k-points) on 4 vCPUs (Intel Xeon), summing to 1.8 min.", "r²SCAN+rVV10 relaxation in a fixed cell, 4 runs (7 atoms, 18 k-points, cell with vacuum): from 19 s to 30 s (both of those: 6 steps) on 4 vCPUs (Intel Xeon), summing to 92 s.", "r²SCAN+rVV10 single point with band energies (7 atoms, 18 k-points, bands at 51 k-points, cell with vacuum): 13 s on 16 vCPUs (Intel Xeon).", "r²SCAN+rVV10 single point with band energies (7 atoms, 18 k-points, bands at 12 k-points, cell with vacuum): 18 s on 4 vCPUs (Intel Xeon).", "HSE06 single point with band energies, 2 runs (7 atoms): 15 s (60 k-points, bands at 1 k-point) and 20 s (18 k-points, bands at 4 k-points, cell with vacuum) on 16 vCPUs (Intel Xeon).", "Together these used 27 vCPU-minutes."]}}